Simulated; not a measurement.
{"formula": "Ca4Pt", "space_group": "Pm-3m", "property": "plasma frequency and Fermi velocity", "method": {"name": "r²SCAN", "program": "The DFT code and BoltzTraP2 26.3.1", "known_error": "In our tests on 28 metals, its plasma frequencies missed the measured ones by 13% in the median and were mostly too high, most of all in the magnets Fe and FeSn, at 1.7 and 2.6 times the measured."}, "notes": ["BoltzTraP2 interpolated the bands from 55 irreducible k-points. The sums over the Fermi surface are at 300 K, without spin–orbit coupling. The plasma frequency is Drude's, unscreened. All electrons are taken to have one mean free path λ, which isn't calculated. Correlations that make electrons heavier are left out."], "caution": "The crystal's structure or ground state is in some doubt; see the notes after the results.", "structure": {"cell": {"a": 5.658}, "sites": [["Ca", "1a", 0, 0, 0], ["Ca", "3c", 0, 0.5, 0.5], ["Pt", "1b", 0.5, 0.5, 0.5]], "relaxed_in": "r²SCAN", "starting_structure": "a calculated one from the Alexandria database"}, "values": {"plasma_frequency_eV": 3.32, "rms_fermi_velocity_1e5_m_per_s": 4.84, "resistivity_times_mean_free_path_1e-16_ohm_m2": 23.5}, "ground_state": {"method": "r²SCAN", "program": "dft", "energy_above_hull_meV_per_atom": 45, "magnetic_order": "none"}, "notes_on_the_results": {"notes": ["On their own k-mesh, these sums have 0.65 states per eV and atom at the Fermi level.", "The remaining notes are on the crystal's structure and ground state.", "Another structure of this formula, one from Alexandria in space group Cmce, lies 19 meV per atom below the crystal."]}, "run_times": {"this_property": ["r²SCAN single point with band energies, 2 runs (5 atoms, 256 k-points): 10 s (bands at 28 k-points) and 13 s (bands at 55 k-points) on 4 vCPUs (Intel Xeon).", "r²SCAN single point with band energies (5 atoms, 256 k-points, bands at 320 k-points): 13 s on 16 vCPUs (Intel Xeon).", "BoltzTraP2, band interpolation and Boltzmann transport, 2 runs (5 atoms, 6 bands): 8 s (28 irreducible k-points) and 9 s (55 irreducible k-points) on 4 vCPUs (AMD EPYC).", "Together these used 6.1 vCPU-minutes."]}}